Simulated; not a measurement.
{"formula": "Nb2RhSe6", "space_group": "C2/m", "property": "electric field gradients and quadrupole couplings", "method": {"name": "r²SCAN+rVV10", "program": "dft", "known_error": "In our tests on 74 crystals, 83 quadrupole couplings of various elements lay typically 10% from the measured ones, and within 25% four times in five, though small ones can be far off."}, "notes": ["The gradients are for atoms at rest. Vzz is the tensor's principal value of largest size. A coupling is the size of eQVzz/h, for the isotope's tabulated quadrupole moment Q (Stone, IAEA, INDC(NDS)-0833, 2021). A site's number counts its element's sites in the structure's order."], "caution": "Some of these results are doubtful; see the notes after them.", "structure": {"cell": {"a": 12.699, "b": 3.324, "c": 10.468, "beta": 117.01}, "sites": [["Rh", "2a", 0, 0, 0], ["Nb", "4i", 0.3228, 0, 0.7129], ["Se", "4i", 0.0035, 0, 0.2348], ["Se", "4i", 0.2145, 0, 0.1218], ["Se", "4i", 0.3393, 0, 0.4604]], "relaxed_in": "r²SCAN+rVV10", "starting_structure": "a calculated one from the Alexandria database"}, "values": {"sites": {"Rh": {"Vzz_1e21_V_per_m2": 6.44, "asymmetry": 0.54}, "Nb": {"Vzz_1e21_V_per_m2": 2.68, "asymmetry": 0.61, "Vzz_axis": "at 85° to its shortest bond (to Se)", "isotope": "93Nb", "quadrupole_coupling_size_MHz": 20.7, "highest_NQR_line_MHz": 3.35}, "Se1": {"Vzz_1e21_V_per_m2": -14.8, "asymmetry": 0.31}, "Se2": {"Vzz_1e21_V_per_m2": -4.83, "asymmetry": 0.59}, "Se3": {"Vzz_1e21_V_per_m2": -4.08, "asymmetry": 0.49}}}, "ground_state": {"method": "r²SCAN+rVV10", "program": "dft", "energy_above_hull_meV_per_atom": 75, "magnetic_order": "none"}, "notes_on_the_results": {"notes": ["By Löwdin's projections, Nb's d orbitals hold 4.05 electrons, and dxy + dx²−y² − (dxz + dyz)/2 − dz² is +0.05, with z along the axis of Vzz. These counts move charge from anions to cations, so they compare only between sites with like neighbours, and to about 0.03 electron. A positive imbalance makes Vzz more positive, but uneven p orbitals, which aren't counted, often outweigh it.", "At Rh, Se1, Se2 and Se3, a coarser mesh of k-points may change the gradient by up to a quarter, or by 0.04 × 10²¹ V/m² where it is small."]}, "run_times": {"this_property": ["r²SCAN+rVV10 single point with electric field gradients, 2 runs (9 atoms): 18 s (1,080 k-points) and 32 s (2,100 k-points) on 16 vCPUs (AMD EPYC).", "r²SCAN+rVV10 single point (9 atoms, 432 k-points): 19 s on 16 vCPUs (AMD EPYC).", "Together these used 18 vCPU-minutes."]}}